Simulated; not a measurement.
{"formula": "LiH2AsO4", "space_group": "Pna2_1", "property": "orbital make-up of the electronic states", "method": {"name": "r²SCAN, with Löwdin's projections of the states", "program": "our DFT code", "known_error": "In our tests on 61 crystals, our DFT code and VASP agreed within 0.05 eV on a centre and 1 point on a share nine times in ten, but another choice of orbitals often changes a share by 10 to 60% of itself, and typically moves a centre by 0.1 eV, or by 0.3 for an early metal's d and 0.7 for a metal's p."}, "notes": ["Our DFT code projects the states on free atoms' orbitals, made orthogonal by Löwdin's method, and our own script averages over energy, so counts and shares are approximate.", "A shell's centre is the mean energy of the middle 80% of its filled states, over all its element's atoms, and its marks are the means around their 10% and 90% points. Its count includes its share of the bonds, so a formally empty shell has one too.", "What a shell has below the lowest energy that is counted, as in the 2s bands of N, O and F, is left out, so its count can be short.", "Energies are from the valence-band top, and states are counted down to −12 eV, or −17 for As 4s. A shell may have gaps between its marks, so its centre is a mean and needn't be a level. Weight in a distant band can pull a mark far out, and the centre too.", "The shares of the highest filled and the lowest empty state are means over any states that are degenerate with them. Those within 0.3 eV can differ, since a flatter band nearby can outweigh that state.", "The remaining notes are on the crystal's structure and ground state.", "The gap in r²SCAN is typically 20 to 30% too narrow, by our tests."], "caution": "Some of these results are doubtful; see the notes after them.", "structure": {"cell": {"a": 6.401, "b": 7.711, "c": 7.308}, "sites": [["Li", "4a", 0.0182, 0.2148, 0], ["H", "4a", 0.016, 0.8786, 0.0574], ["H", "4a", 0.0168, 0.3633, 0.3276], ["As", "4a", 0.1976, 0.5799, 0.1739], ["O", "4a", 0.0596, 0.0114, 0.5971], ["O", "4a", 0.0785, 0.3808, 0.2001], ["O", "4a", 0.0778, 0.691, 0.0097], ["O", "4a", 0.2191, 0.6864, 0.3694]], "relaxed_in": "r²SCAN", "starting_structure": "a measured one from the Crystallography Open Database"}, "values": {"filled_shells": {"H 1s": {"electrons_per_atom": 0.3, "centre_eV": -6.32, "lower_mark_eV": -8.9, "upper_mark_eV": -4.0}, "As 4s": {"electrons_per_atom": 0.5, "centre_eV": -8.31, "lower_mark_eV": -9.1, "upper_mark_eV": -5.5}, "As 4p": {"electrons_per_atom": 1.2, "centre_eV": -4.25, "lower_mark_eV": -6.5, "upper_mark_eV": -2.1}, "O 2p": {"electrons_per_atom": 5.0, "centre_eV": -2.15, "lower_mark_eV": -6.2, "upper_mark_eV": -0.2}}, "shares_within_0.3_eV_of_the_valence_band_top_percent": {"O 2p": 98, "the rest": 1}, "shares_within_0.3_eV_of_the_conduction_band_bottom_percent": {"As 4s": 18, "O 2p": 18, "H 1s": 8, "the rest": 55}, "shares_of_the_highest_filled_state_percent": {"O 2p": 99, "the rest": 1}, "shares_of_the_lowest_empty_state_percent": {"As 4s": 17, "O 2p": 15, "H 1s": 8, "the rest": 59}}, "ground_state": {"method": "r²SCAN", "program": "our DFT code", "energy_above_hull_meV_per_atom": 5, "magnetic_order": "none"}, "notes_on_the_results": {"notes": ["The rest of the states lies in shells that aren't named, such as most elements' outer s, or in no orbital, as between the atoms. At the conduction-band bottom it is so large that the named shells are a poor description. Most metals' empty p shells aren't projected on, so their neighbours' counts and shares take in part of that weight."]}, "run_times": {"this_property": ["Our DFT code, r²SCAN single point with density of states (32 atoms, 4×4×4 k-mesh, 576-point k-mesh for the density of states): 75 s on 16 vCPUs (AMD EPYC)."]}}